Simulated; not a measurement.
{"formula": "Ca2Al3Ge", "space_group": "Pmm2", "property": "plasma frequency and Fermi velocity", "method": {"name": "r²SCAN", "program": "The DFT code and BoltzTraP2 26.3.1", "known_error": "In our tests on 28 metals, its plasma frequencies missed the measured ones by 13% in the median and were mostly too high, most of all in the magnets Fe and FeSn, at 1.7 and 2.6 times the measured."}, "notes": ["BoltzTraP2 interpolated the bands from 252 irreducible k-points. The sums over the Fermi surface are at 300 K, without spin–orbit coupling. The plasma frequency is Drude's, unscreened. All electrons are taken to have one mean free path λ, which isn't calculated. Correlations that make electrons heavier are left out."], "caution": "The crystal's structure or ground state is in some doubt; see the notes after the results.", "structure": {"cell": {"a": 4.331, "b": 4.451, "c": 7.494}, "sites": [["Ca", "1a", 0, 0, 0], ["Ca", "1c", 0.5, 0, 0.491], ["Al", "1b", 0, 0.5, 0.3287], ["Al", "1b", 0, 0.5, 0.6648], ["Al", "1d", 0.5, 0.5, 0.831], ["Ge", "1d", 0.5, 0.5, 0.1609]], "relaxed_in": "r²SCAN", "starting_structure": "a guess, made by putting other elements into a known structure and scaling its cell"}, "values": {"plasma_frequency_eV": 3.69, "rms_fermi_velocity_1e5_m_per_s": 5.73, "resistivity_times_mean_free_path_1e-16_ohm_m2": 21.9, "lowest_plasma_frequency_eV": 3.36, "highest_plasma_frequency_eV": 4.04, "resistivity_times_mean_free_path_along_best_axis_1e-16_ohm_m2": 18.1, "resistivity_times_mean_free_path_along_worst_axis_1e-16_ohm_m2": 26.3}, "ground_state": {"method": "r²SCAN", "program": "dft", "energy_above_hull_meV_per_atom": 73, "magnetic_order": "none"}, "notes_on_the_results": {"notes": ["The plasma frequency is 4.04 eV along b, 3.64 along a and 3.36 along c, with a root mean square of 3.69. On their own k-mesh, these sums have 0.38 states per eV and atom at the Fermi level.", "The resistivity times λ is 18.1 × 10⁻¹⁶ Ω m² along b, 22.8 along a and 26.3 along c, with a harmonic mean of 21.9.", "The remaining notes are on the crystal's structure and ground state.", "Another structure of this formula, one from Alexandria in space group R-3m, lies 19 meV per atom below the crystal."]}, "run_times": {"this_property": ["r²SCAN single point with band energies (6 atoms, 300 k-points, bands at 105 k-points): 25 s on 4 vCPUs (Intel Xeon).", "r²SCAN single point with band energies, 2 runs (6 atoms, 300 k-points): 12 s (bands at 252 k-points) and 17 s (bands at 320 k-points) on 16 vCPUs (Intel Xeon).", "BoltzTraP2, band interpolation and Boltzmann transport, 2 runs (6 atoms, 4 bands): 5 s (105 irreducible k-points) and 5 s (252 irreducible k-points) on 4 vCPUs (AMD EPYC).", "Together these used 10 vCPU-minutes."]}}